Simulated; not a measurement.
{"formula": "Ag2GeS3", "space_group": "Imm2", "property": "infrared spectrum", "method": {"name": "r²SCAN, from the harmonic vibrations at Γ and the Born charges", "program": "dft", "known_error": "In our tests of r²SCAN on 200 measured infrared and Raman lines of 41 crystals, half of the frequencies were within 1.6% and nine in ten within 7%, soft ones worst, but no intensity was compared with a measurement."}, "notes": ["By symmetry, the optical modes are 2A2, seen in Raman spectra alone; and 5A1 + 3B1 + 5B2, seen in both Raman and infrared spectra.", "Only a few kinds of bond are examined in naming a mode's motion, so it may also stretch others.", "The lines are at their harmonic, transverse frequencies. Stability away from Γ wasn't calculated. Intensities are areas, averaged over directions and for a mole of the formula as it's written. A relative one has the largest as 100, and is null where symmetry forbids the line. Brackets give the direction of the field that is absorbed. Only the main shares of the kinetic energy are given.", "The remaining notes are on the crystal's structure and ground state.", "r²SCAN puts Cu's and Ag's filled d levels too high, so such a compound's gap is typically 0.6 to 1.1 eV too narrow, and can close."], "caution": "Some of these results are doubtful; see the notes after them.", "structure": {"cell": {"a": 3.761, "b": 11.754, "c": 6.039}, "sites": [["Ag", "4d", 0, 0.342, 0], ["Ge", "2a", 0, 0, 0.028], ["S", "2b", 0, 0.5, 0.2902], ["S", "4d", 0, 0.1575, 0.2161]], "relaxed_in": "r²SCAN", "starting_structure": "a calculated one from the Alexandria database"}, "values": {"infrared_active_lines": 13, "strongest_line_cm-1": null}, "ground_state": {"method": "r²SCAN", "program": "dft", "energy_above_hull_meV_per_atom": 28, "magnetic_order": "none"}, "notes_on_the_results": {"notes": ["In r²SCAN the least direct gap is only 0.26 eV, under our limit of 0.3 eV, below which the response to a field may not be converged. So the spectrum's numbers are only as calculated, and none but the number of lines counts as a value.", "The Born charges, as means over directions and each element's atoms, are 1.13 for Ag, 3.04 for Ge and −1.76 for S. A line's dipole needn't follow from the mean Born charges, since their principal values run from 2.06 to 4.04 for Ge and from −4.14 to −0.99 for S.", "The highest longitudinal wave lies at 440 cm⁻¹.", "The remaining notes are on the crystal's structure and ground state.", "The crystal lies 28 meV per atom above another structure of this formula, one from our own calculations in space group Cc.", "Another structure of this formula, one from the Materials Project in space group Cmc2_1, lies 22 meV per atom below the crystal."]}, "run_times": {"this_property": ["r²SCAN DFPT Γ-point phonons, permittivity and Born charges with their ground state (6 atoms, 288 k-points, further k-points of its own for the field's response): 53 s on 16 vCPUs (AMD EPYC)."]}}